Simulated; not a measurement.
{"formula": "HgCl2", "space_group": "Pnma", "property": "relaxed structure and ground state", "method": {"name": "revPBE", "program": "dft", "in_general": "The crystal is relaxed with density functional theory in a plane-wave PAW code, using revPBE, a GGA functional, with spin. DFT starts from a learned potential's guess (PET-MAD or PET-OMat) where that lies near the starting structure, and from the starting structure too where the guess goes far. A few collinear magnetic orders are tried wherever a moment survives, and the relaxation keeps the starting symmetry unless such an order lowers it. All this is at 0 K, for perfectly ordered crystals, without zero-point energy, spin–orbit coupling, a Hubbard U or long-range dispersion forces."}, "caution": "Some of these results are doubtful; see the notes after them.", "structure": {"cell": {"a": 15.693, "b": 8.48, "c": 4.821}, "sites": [["Hg", "4c", 0.1149, 0.25, 0.0528], ["Cl", "4c", 0.2328, 0.25, 0.3336], ["Cl", "4c", 0.4965, 0.25, 0.7273]], "relaxed_in": "revPBE", "starting_structure": "a measured one from the Crystallography Open Database", "before_relaxation": {"space_group": "Pnma", "cell": {"a": 12.735, "b": 5.963, "c": 4.325}, "sites": [["Hg", "4c", 0.126, 0.25, 0.05], ["Cl", "4c", 0.255, 0.25, 0.406], ["Cl", "4c", 0.496, 0.25, 0.806]]}}, "values": {"volume_Å3_per_atom": 53.47, "density_g_per_cm3": 2.81, "formation_energy_eV_per_atom": -0.601, "band_gap_eV": 3.56, "least_direct_gap_eV": 3.56, "magnetic_order": "none"}, "measured": ["Measured at an unlisted temperature: a = 12.735 Å, b = 5.963 Å and c = 4.325 Å (Wyckoff, Crystal Structures, volume 1, 1963; COD 9009212). The relaxed volume is 95.3% larger. In the measured cell, the relaxed fractional coordinates put the farthest atom 0.42 Å from its measured place."], "notes_on_the_results": {"notes": ["Relaxed HgCl₂: space group Pnma, 12 atoms in the primitive cell, 53.47 Å³ per atom, 2.81 g/cm³", "Neighbours: Hg has 2 Cl at 2.29 and 2.30 Å (180° apart). Cl1 has 1 Hg at 2.29 Å. Cl2 has 1 Hg at 2.30 Å.", "The strongest bonds, judged by their lengths, form separate HgCl₂ groups, and the shortest contact between those is Hg–Cl at 3.93 Å.", "DFT ends in this structure from the starting structure.", "Formation energy: −0.601 eV per atom, from fcc Hg (space group Fm-3m; revPBE puts this form 1 meV per atom lower than α-Hg) and Cl₂ molecules.", "Magnetism: no moments survive from a start with parallel spins.", "Band gap (revPBE): 3.56 eV, direct, at Γ."], "on_the_method": {"caveats": ["Its layers, chains or molecules are all but unbound in this functional, so its volume probably depends on where the relaxation stopped."]}}, "run_times": {"this_calculation": ["revPBE single point, 2 runs (12 atoms, spin-polarised): 21 s (24 k-points) and 21 s (36 k-points) on 4 vCPUs (AMD EPYC).", "revPBE relaxation, unconverged (12 atoms, 24 k-points, 30 steps): 4.1 min on 4 vCPUs (Intel Xeon).", "revPBE relaxation, 5 runs (12 atoms): from 10 s (12 k-points, 2 steps) to 2.2 min (16 k-points, 18 steps) on 4 vCPUs, summing to 5.4 min.", "revPBE relaxation, 2 runs (12 atoms, 64 k-points, 2 steps): 19 to 23 s each on 16 vCPUs.", "revPBE single point with band energies, 2 runs (12 atoms, 16 k-points): 8 s (bands at 4 k-points) and 20 s (bands at 45 k-points) on 4 vCPUs (Intel Xeon).", "Together these used 54 vCPU-minutes."]}}